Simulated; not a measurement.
{"material": "amorphous Sc₀.₈Sm₀.₂O₀.₉₁N₀.₃₉ on 4H-SiC", "family": "amorphous insulators on GaN and silicon carbide", "design": {"channel": "4H-SiC", "host": "Sc", "guest": "Sm", "share": 0.2, "nitrogen": 0.3}, "what": "one cell of amorphous Sc₀.₈Sm₀.₂O₀.₉₁N₀.₃₉", "formula": "Sc37Sm9N18O42", "method": "Quenched from the melt with the learned potential PET-MAD, which also gave the vibrations, and relaxed with its cell in r²SCAN (our DFT code). The gap with vibrations is from one snapshot, so its difference from the gap at rest is noisy. A gap is at Γ. It passes over one filled level for every 20 anions, and up to as many empty ones that are spread over fewer than ten atoms. The optical permittivity is from r²SCAN in VASP.", "check_against_measurements": {"summary": "Barriers for holes were compared with 18 photoemission values from three groups, mostly of simple oxides on GaN. A change of insulator within one group's values was 0.63 eV off, against 1.03 eV for predicting no change, but among the metal oxides alone it was hardly better than predicting no change. Barriers for electrons failed the same check (1.6 eV off, no better than no change), and oxynitrides, the interface's own dipole and the other properties are unchecked.", "properties": {"barrier for holes": {"bar": "missed, with an error in a change of 0.63 eV, where 0.5 was allowed and predicting no change gives 1.03", "least_change_taken_as_resolved": "0.65 eV"}}, "failed": {"barrier for electrons": "an error in a change of 1.63 eV, against a bar of 0.50 and 1.60 for predicting no change"}}, "known_limit": "Against 12 measured cases on GaN and SiC, ten of this method's conduction edges were within about 0.8 eV, as often high as low. MgO's was about 3 eV too low, and that of an oxide of Al and Ti 1.5 eV too high. So a change in the barrier for electrons between insulators was no better than predicting none. Where our DFT code holds a lanthanide's 4f shell in the core, it uses pslibrary's PAW files with an added f projector. That projector was set by agreement with VASP, so a repeat in VASP isn't wholly independent.", "caveats": ["The learned potential treated Sm as Y. DFT has Sm with its 4f shell in the core, so the edges leave out any 4f levels.", "By our own rule, a cell is partly crystallised if its cations' strongest Bragg peak is over half a perfect crystal's. Glassy ones have 0.15 to 0.4 of it, and some lie between.", "The hybrid's gaps of these glasses can miss those of real films by about 2 eV either way. Silica's is 9.9 eV against a measured 8.9 (Afanas'ev and Stesmans, 2000), and MgO's barriers on GaN are 2.3 eV for holes and 0.1 for electrons, against a measured 1.2 and 2.8 (Supardan and colleagues, 2019)."], "quench_ps": 13.8, "partly_crystallised": false, "gap_ev": {"r2scan": 2.79, "hse06": 3.673, "dielectric_dependent_pbe0": 3.985, "dielectric_dependent_pbe0_with_vibrations": 3.83}, "cations": {"Sc": {"anions_around": 5.459, "median_bond_angstrom": 2.134}, "Sm": {"anions_around": 6.444, "median_bond_angstrom": 2.402}}, "largest_force_left_ev_angstrom": 0.038, "structure_from_learned_potential": {"lattice_angstrom": [[11.313, 0.0, 0.0], [0.0, 11.313, 0.0], [0.0, 0.0, 11.313]], "sites_fractional": [["O", 0.0668, 0.3193, 0.7704], ["Sc", 0.3806, 0.5034, 0.4943], ["Sc", 0.6134, 0.6859, 0.2053], ["Sc", 0.3263, 0.6285, 0.222], ["Sc", 0.7154, 0.7925, 0.9749], ["Sc", 0.3103, 0.7851, 0.457], ["O", 0.5889, 0.2779, 0.3174], ["O", 0.2054, 0.9138, 0.3597], ["O", 0.2624, 0.1773, 0.7155], ["N", 0.9564, 0.8219, 0.3309], ["O", 0.5927, 0.3473, 0.7018], ["O", 0.8171, 0.9184, 0.0435], ["Sm", 0.6022, 0.3108, 0.503], ["Sc", 0.0958, 0.1428, 0.0968], ["N", 0.7298, 0.683, 0.3431], ["Sc", 0.7919, 0.0858, 0.9744], ["Sc", 0.6595, 0.5136, 0.7292], ["Sc", 0.1157, 0.8232, 0.2239], ["Sc", 0.0477, 0.9003, 0.4706], ["Sc", 0.9914, 0.3899, 0.1744], ["O", 0.5043, 0.562, 0.1461], ["O", 0.9706, 0.2167, 0.2164], ["O", 0.5845, 0.8184, 0.0943], ["N", 0.8338, 0.4854, 0.7696], ["N", 0.0584, 0.9741, 0.1406], ["Sc", 0.273, 0.9477, 0.9647], ["Sc", 0.7941, 0.827, 0.44], ["N", 0.9377, 0.5474, 0.5325], ["O", 0.3832, 0.9567, 0.5096], ["Sc", 0.0309, 0.8595, 0.7312], ["N", 0.3765, 0.903, 0.8149], ["O", 0.1976, 0.6662, 0.342], ["Sm", 0.2758, 0.9843, 0.6664], ["O", 0.3475, 0.4654, 0.3124], ["O", 0.6024, 0.8156, 0.8335], ["Sc", 0.18, 0.7036, 0.9594], ["N", 0.4515, 0.7396, 0.324], ["Sc", 0.0817, 0.5217, 0.4248], ["Sc", 0.7287, 0.8407, 0.7052], ["N", 0.743, 0.9934, 0.3927], ["O", 0.7092, 0.0156, 0.8206], ["Sm", 0.8429, 0.08, 0.554], ["N", 0.433, 0.3125, 0.1164], ["Sc", 0.9118, 0.374, 0.6126], ["Sc", 0.1001, 0.146, 0.8123], ["O", 0.5505, 0.5841, 0.8418], ["O", 0.1382, 0.3254, 0.0701], ["O", 0.8542, 0.7639, 0.8384], ["N", 0.8861, 0.8801, 0.5998], ["Sc", 0.5122, 0.423, 0.26], ["Sm", 0.5616, 0.1571, 0.1754], ["O", 0.0719, 0.0279, 0.6866], ["O", 0.0457, 0.3212, 0.5107], ["O", 0.1186, 0.3927, 0.3006], ["O", 0.4944, 0.1552, 0.8263], ["O", 0.3125, 0.6426, 0.8409], ["Sm", 0.4368, 0.8934, 0.182], ["Sc", 0.4523, 0.73, 0.7689], ["O", 0.7411, 0.1178, 0.1361], ["Sc", 0.4186, 0.2862, 0.7334], ["Sc", 0.6677, 0.185, 0.7585], ["O", 0.6337, 0.123, 0.5805], ["O", 0.965, 0.1411, 0.944], ["O", 0.2791, 0.8016, 0.1052], ["Sc", 0.5223, 0.9823, 0.8805], ["N", 0.0209, 0.7158, 0.0779], ["O", 0.4729, 0.0409, 0.3087], ["O", 0.7872, 0.3549, 0.49], ["O", 0.6269, 0.8489, 0.5517], ["O", 0.2199, 0.1727, 0.2438], ["O", 0.2134, 0.1197, 0.9545], ["Sc", 0.5663, 0.6848, 0.479], ["Sc", 0.2099, 0.6432, 0.6826], ["Sc", 0.2006, 0.3014, 0.5977], ["Sc", 0.7928, 0.5236, 0.4222], ["O", 0.2175, 0.1662, 0.4806], ["N", 0.5656, 0.5015, 0.4436], ["O", 0.7685, 0.6575, 0.0773], ["Sm", 0.4325, 0.5027, 0.9703], ["N", 0.0694, 0.6168, 0.8202], ["N", 0.4389, 0.0362, 0.0381], ["O", 0.9854, 0.0693, 0.422], ["O", 0.3842, 0.3396, 0.564], ["N", 0.1258, 0.8722, 0.8876], ["Sc", 0.8985, 0.6291, 0.686], ["Sc", 0.9243, 0.6151, 0.9462], ["Sc", 0.3757, 0.2063, 0.9732], ["Sc", 0.5763, 0.9969, 0.4652], ["N", 0.3997, 0.6718, 0.5877], ["O", 0.9183, 0.5188, 0.2836], ["O", 0.2597, 0.5482, 0.0638], ["O", 0.9544, 0.4505, 0.0081], ["N", 0.339, 0.3636, 0.8692], ["O", 0.7222, 0.2408, 0.9184], ["Sc", 0.8863, 0.6839, 0.2187], ["Sc", 0.0794, 0.2159, 0.3703], ["N", 0.1596, 0.8054, 0.6015], ["O", 0.2038, 0.5001, 0.5637], ["Sc", 0.2646, 0.3444, 0.1952], ["Sm", 0.8765, 0.026, 0.2475], ["Sc", 0.9879, 0.8843, 0.0052], ["Sc", 0.3033, 0.0626, 0.3743], ["Sm", 0.8827, 0.327, 0.8753], ["Sm", 0.1578, 0.4347, 0.9079], ["O", 0.7174, 0.6579, 0.634], ["O", 0.8418, 0.2219, 0.6978]]}, "structure_after_r2scan": {"lattice_angstrom": [[11.284, -0.018, 0.148], [-0.018, 11.64, -0.039], [0.148, -0.039, 11.12]], "sites_fractional": [["O", 0.0489, 0.3272, 0.7777], ["Sc", 0.3782, 0.5023, 0.4917], ["Sc", 0.6148, 0.6877, 0.2048], ["Sc", 0.3309, 0.6297, 0.2149], ["Sc", 0.7188, 0.7916, 0.9739], ["Sc", 0.3125, 0.7886, 0.4574], ["O", 0.6216, 0.3047, 0.2936], ["O", 0.2152, 0.9114, 0.3508], ["O", 0.2447, 0.1852, 0.7083], ["N", 0.9579, 0.8169, 0.3257], ["O", 0.5833, 0.3416, 0.7102], ["O", 0.8225, 0.9185, 0.0314], ["Sm", 0.5969, 0.3092, 0.4932], ["Sc", 0.0946, 0.1442, 0.0962], ["N", 0.7324, 0.6827, 0.3408], ["Sc", 0.7953, 0.0794, 0.9649], ["Sc", 0.6642, 0.5024, 0.7043], ["Sc", 0.1231, 0.8205, 0.2162], ["Sc", 0.0495, 0.8891, 0.465], ["Sc", 0.9948, 0.3861, 0.1882], ["O", 0.5084, 0.5657, 0.1388], ["O", 0.9692, 0.2153, 0.2233], ["O", 0.5931, 0.8238, 0.0998], ["N", 0.829, 0.495, 0.7839], ["N", 0.0774, 0.9713, 0.1259], ["Sc", 0.2619, 0.9515, 0.9774], ["Sc", 0.7919, 0.8253, 0.443], ["N", 0.9558, 0.5416, 0.5422], ["O", 0.3814, 0.955, 0.5119], ["Sc", 0.0273, 0.8541, 0.7306], ["N", 0.3762, 0.8957, 0.821], ["O", 0.1984, 0.6706, 0.3372], ["Sm", 0.2689, 0.9818, 0.6799], ["O", 0.3445, 0.471, 0.3084], ["O", 0.604, 0.8153, 0.8371], ["Sc", 0.1873, 0.7052, 0.9523], ["N", 0.457, 0.7382, 0.3215], ["Sc", 0.0875, 0.536, 0.4135], ["Sc", 0.7316, 0.8519, 0.7099], ["N", 0.747, 0.9887, 0.4028], ["O", 0.7153, 0.0135, 0.7999], ["Sm", 0.8656, 0.0789, 0.5755], ["N", 0.4308, 0.316, 0.1176], ["Sc", 0.9164, 0.3767, 0.6308], ["Sc", 0.0873, 0.1582, 0.8097], ["O", 0.5524, 0.5863, 0.8108], ["O", 0.1402, 0.3282, 0.0823], ["O", 0.858, 0.7668, 0.8333], ["N", 0.8906, 0.8696, 0.5972], ["Sc", 0.514, 0.4314, 0.2512], ["Sm", 0.5721, 0.1673, 0.167], ["O", 0.0466, 0.03, 0.6967], ["O", 0.022, 0.2726, 0.5329], ["O", 0.1168, 0.3822, 0.3225], ["O", 0.4786, 0.1444, 0.8163], ["O", 0.3141, 0.6392, 0.8299], ["Sm", 0.4397, 0.8994, 0.1894], ["Sc", 0.4541, 0.7299, 0.7597], ["O", 0.7511, 0.1074, 0.1324], ["Sc", 0.4094, 0.2797, 0.7282], ["Sc", 0.6561, 0.1855, 0.758], ["O", 0.6305, 0.1267, 0.5806], ["O", 0.9603, 0.1524, 0.9513], ["O", 0.2825, 0.8019, 0.1016], ["Sc", 0.5166, 0.9791, 0.8794], ["N", 0.0254, 0.7176, 0.0747], ["O", 0.4819, 0.0568, 0.3183], ["O", 0.7666, 0.3918, 0.5366], ["O", 0.6258, 0.8428, 0.5608], ["O", 0.2198, 0.1665, 0.2391], ["O", 0.2082, 0.1213, 0.947], ["Sc", 0.5647, 0.6811, 0.4764], ["Sc", 0.2078, 0.6416, 0.6758], ["Sc", 0.1947, 0.3033, 0.5882], ["Sc", 0.798, 0.539, 0.4441], ["O", 0.2263, 0.1753, 0.4718], ["N", 0.5566, 0.5034, 0.4409], ["O", 0.7721, 0.6596, 0.0737], ["Sm", 0.4377, 0.5028, 0.9548], ["N", 0.0689, 0.6222, 0.8166], ["N", 0.4323, 0.0388, 0.0376], ["O", 0.9981, 0.0535, 0.4196], ["O", 0.3835, 0.3395, 0.5583], ["N", 0.1314, 0.8717, 0.879], ["Sc", 0.8996, 0.6304, 0.6873], ["Sc", 0.9244, 0.6148, 0.9479], ["Sc", 0.3703, 0.2046, 0.9742], ["Sc", 0.5794, 0.9959, 0.4754], ["N", 0.395, 0.6723, 0.5809], ["O", 0.9327, 0.5253, 0.2932], ["O", 0.2625, 0.5604, 0.0565], ["O", 0.9537, 0.457, 0.0242], ["N", 0.3351, 0.357, 0.8695], ["O", 0.6963, 0.2232, 0.9337], ["Sc", 0.8896, 0.6797, 0.2195], ["Sc", 0.0769, 0.2043, 0.374], ["N", 0.1603, 0.8058, 0.5981], ["O", 0.2003, 0.4944, 0.561], ["Sc", 0.2663, 0.3365, 0.208], ["Sm", 0.8794, 0.0168, 0.2467], ["Sc", 0.9925, 0.8778, 0.0009], ["Sc", 0.3065, 0.0619, 0.3746], ["Sm", 0.8576, 0.3334, 0.8984], ["Sm", 0.1528, 0.4385, 0.9111], ["O", 0.7306, 0.639, 0.6004], ["O", 0.8314, 0.2308, 0.7155]]}, "run_times": ["r²SCAN and HSE06 on the channel's crystal in our DFT code (8 atoms): 8 s on 16 vCPUs (Intel Xeon).", "melt, quench and vibrations of the glass with PET-MAD, 6 runs (106 atoms): 2,243 to 2,583 s each on 4 vCPUs (AMD EPYC).", "r²SCAN relaxation of the glass in our DFT code, 6 runs (106 atoms): 162 to 880 s each on 16 vCPUs (AMD EPYC, Intel Xeon).", "levels of the glass in our DFT code, once with HSE06 and twice with dielectric-dependent PBE0, 6 runs (106 atoms): 302 to 674 s each on 16 vCPUs (AMD EPYC, Intel Xeon).", "melt and quench of the insulator on the channel with PET-MAD, 10 runs (282 atoms): 1,189 to 2,084 s each on 16 vCPUs (AMD EPYC).", "r²SCAN relaxation of the stack in our DFT code, 10 runs (378 atoms): 289 to 754 s each on 16 vCPUs (AMD EPYC, Intel Xeon)."]}